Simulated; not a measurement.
{"formula": "Na2BaFeV2O8", "space_group": "C2/m", "property": "band gap and magnetic moments under pressure", "method": {"name": "r²SCAN+U (U = 2.5 eV on Fe and 1 eV on V), from cells of slightly less and more volume with the shape and atoms relaxed, at 0 K", "program": "dft", "known_error": "In our tests of r²SCAN on nine mostly stiff crystals without moments, the gap's dE/d ln V was on average 1.0 eV from the measured one and its dE/dP 7 meV per GPa, though a soft crystal's error per GPa can be many times that, and those tests say nothing of a magnet's slopes."}, "notes": ["The remaining notes are on the crystal's structure and ground state.", "In our tests on oxides, the gap in r²SCAN with a U missed measured ones by 0.5 eV on average, and was about as often too wide as too narrow.", "r²SCAN+U can choose the wrong magnetic order, or give one to a crystal that really has none.", "With a U, an order of the d orbitals can distort a crystal far more than it really does."], "caution": "Some of these results are doubtful; see the notes after them.", "structure": {"cell": {"a": 9.767, "b": 5.564, "c": 7.066, "beta": 90.02}, "sites": [["Na", "4i", 0.3366, 0, 0.6624], ["Ba", "2a", 0, 0, 0], ["Fe", "2c", 0, 0, 0.5], ["V", "4i", 0.333, 0, 0.2273], ["O", "4i", 0.1692, 0, 0.3132], ["O", "4i", 0.335, 0, 0.9883], ["O", "8j", 0.085, 0.2517, 0.683]], "relaxed_in": "r²SCAN+U (U = 2.5 eV on Fe and 1 eV on V)", "starting_structure": "a measured one from the Crystallography Open Database"}, "values": {"gap_slope_with_pressure_meV_per_GPa": -50.8, "gap_slope_with_log_volume_eV": 4.01, "least_direct_gap_slope_with_log_volume_eV": 3.62, "log_moment_slope_with_log_volume": -0.05, "hydrostatic_bulk_modulus_GPa": 78.9}, "ground_state": {"method": "r²SCAN+U", "program": "dft", "energy_above_hull_meV_per_atom": 0, "band_gap_eV": 1.65, "magnetic_order": "ferromagnetic", "kind_of_order_is_decided_in_this_method": false}, "notes_on_the_results": {"notes": ["With 2% less and more volume (steps of 0.02 in ln V), and the shape and atoms relaxed, in the same magnetic order, the pressure changes by +1.65 and −1.51 GPa, which is a bulk modulus of 78.9 GPa. Each 1% of volume changes a by 0.34%, b by 0.31% and c by 0.36%, and the angles too.", "The r²SCAN+U gap changes by −80 meV when squeezed and by +80 meV when stretched, so dE/d ln V is 4.01 eV and dE/dP is −50.8 meV per GPa.", "The least direct gap changes by −72 meV when squeezed and by +73 meV when stretched, so its dE/d ln V is 3.62 eV and its dE/dP is −45.9 meV per GPa.", "The integral of the spin density's size, which is 0.29 μB per atom, changes by +0.09% when squeezed and by −0.09% when stretched, so d ln m/d ln V is −0.05. The net moment doesn't change.", "A small strain leads to a lower energy, so the structure may be unstable, and these results are for it with its symmetry kept.", "The remaining notes are on the crystal's structure and ground state.", "The crystal's structure is within 0.1 Å of space group P-3m1.", "The crystal's relaxation began in space group P-3m1 with 14 atoms in the primitive cell, and didn't keep that symmetry.", "The magnetic order is undecided, since the lowest states are too close to rank with confidence.", "The gap depends on the order: in r²SCAN+U and on the same k-points, another state, with opposed spins and no net moment, has a gap that is 0.07 eV wider."]}, "run_times": {"this_property": ["r²SCAN+U relaxation in a fixed cell, 9 runs (14 atoms, 240 k-points, spin-polarised): from 18 s (1 step) to 47 s (6 steps) on 16 vCPUs (AMD EPYC), summing to 5.2 min.", "r²SCAN+U single point with band energies, 3 runs (14 atoms, 240 k-points, bands at 46 k-points, spin-polarised): 17 to 21 s each on 16 vCPUs (AMD EPYC), summing to 57 s.", "Together these used 99 vCPU-minutes."]}}